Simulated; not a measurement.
{"formula": "BaCa4", "space_group": "Immm", "property": "orbital make-up of the electronic states", "method": {"name": "r²SCAN, with Löwdin's projections of the states", "program": "our DFT code", "known_error": "In our tests on 61 crystals, our DFT code and VASP agreed within 0.05 eV on a centre and 1 point on a share nine times in ten, but another choice of orbitals often changes a share by 10 to 60% of itself, and typically moves a centre by 0.1 eV, or by 0.3 for an early metal's d and 0.7 for a metal's p."}, "notes": ["Our DFT code projects the states on free atoms' orbitals, made orthogonal by Löwdin's method, and our own script averages over energy, so counts and shares are approximate."], "caution": "The crystal's structure or ground state is in some doubt; see the notes after the results.", "values": {"filled_shells": null, "shares_at_the_fermi_level_percent": null}, "structure": {"cell": {"a": 3.974, "b": 6.532, "c": 18.529}, "sites": [["Ba", "2a", 0, 0, 0], ["Ca", "4i", 0, 0, 0.3974], ["Ca", "4j", 0.5, 0, 0.2137]], "relaxed_in": "r²SCAN", "starting_structure": "a calculated one from the Alexandria database"}, "ground_state": {"method": "r²SCAN", "program": "our DFT code", "energy_above_hull_meV_per_atom": 23, "magnetic_order": "ferromagnetic"}, "notes_on_the_results": {"notes": ["A run for this analysis departs from the ground state's: the energy differs by over 25 meV per atom and a moment differs by 0.26 μB. So one of the two isn't converged, or they are in different states. For that reason its figures, which follow, don't count as the crystal's values. Filled states per atom, of the shells that this analysis covers, with their centre, and in brackets their mean energies around the 10% and the 90% mark: Ba 5p, 6.0 electrons at −14.40 eV (−14.68 to −14.26). Energies are from the Fermi level, and states are counted down to −17 eV. A shell may have gaps between its marks, and a little weight in a distant band can pull either one far out.", "A run for this analysis departs from the ground state's: the energy differs by over 25 meV per atom and a moment differs by 0.26 μB. So one of the two isn't converged, or they are in different states. For that reason its figures, which follow, don't count as the crystal's values. States at the Fermi level, per eV and per atom of each element: Ba 5d 1.067 and Ca 3d 0.425. So the states there are 29% Ba 5d, 46% Ca 3d and 26% in other orbitals. The d shells of Ba and Ca are wide enough to take in part of their neighbours' states, so their shares can be too high. All the states, of both spins, per eV and atom: 0.746 at the Fermi level. Below it they average 1.160 over 0.3 eV and 0.830 over 1.5 eV, and above it 1.703 and 1.542. Averaged over about 0.1 eV, the curve that gives those means has 1.458 at its own Fermi level, so the figures at the Fermi level depend much on how the states are smeared and sampled. Within 1.5 eV of the Fermi level, and averaged over about 0.1 eV, that density is highest (1.98) at +0.35 eV. It is lowest (0.59) at the lower end of that range.", "The remaining notes are on the crystal's structure and ground state.", "DFT often gives a metal weak moments that the real one lacks, so this one's may not be real."]}, "run_times": {"this_property": ["Our DFT code, r²SCAN single point with density of states, 8 runs (5 atoms, 17×17×17 k-mesh for the density of states, spin-polarised): from 2.0 min (9×9×9 k-mesh) to 17 min (14×14×14 k-mesh) on 16 vCPUs, summing to 65 min.", "Of these, the runs added for the analysis of the shells (methods run: r²SCAN) used 8.7 vCPU-hours.", "Of these, the runs added for the analysis of the Fermi level (methods run: r²SCAN) used 8.6 vCPU-hours.", "A calculation may also rest on runs that weren't added for it."]}}